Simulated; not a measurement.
{"formula": "CoPd2", "space_group": "C2/m", "property": "electric field gradients and quadrupole couplings", "method": {"name": "r²SCAN", "program": "our DFT code", "known_error": "In our tests on 74 crystals, none a known magnet or with a U, 83 quadrupole couplings lay typically 10% from the measured ones, but small ones can be far off, and in four salts with nearly degenerate d orbitals Fe's Mössbauer splittings were mostly 1.6 to 3 times too large."}, "notes": ["The gradients are for atoms at rest. Vzz is the tensor's principal value of largest size. A coupling is the size of eQVzz/h, for the isotope's tabulated quadrupole moment Q (Stone, IAEA, INDC(NDS)-0833, 2021). A site's number counts its element's sites in the structure's order.", "The gradients are those of the magnetic state, whose order, uneven filling of the orbitals or slight distortion can give a site a gradient or an asymmetry that the structure's symmetry forbids. Where it makes a site's atoms differ, the largest is given. An NQR line leaves out the hyperfine field of that order, which would split it.", "The remaining notes are on the crystal's structure and ground state.", "r²SCAN puts the magnetic metals Cr, Fe and Co too low in energy beside many of their compounds, so one that has been made can seem unstable, most of all where that element is among its competing phases.", "r²SCAN can give a metal moments that are too large, or that the real one lacks, and can choose the wrong order."], "caution": "Some of these results are doubtful; see the notes after them.", "values": {"sites": {"Co": {"Vzz_1e21_V_per_m2": 1.07, "asymmetry": 0.08, "Vzz_axis": "at 35° to its shortest bond (to Co)", "isotope": "59Co", "quadrupole_coupling_size_MHz": 10.9, "highest_NQR_line_MHz": 2.32}, "Pd1": {"Vzz_1e21_V_per_m2": 3.12, "asymmetry": 0.15, "isotope": "105Pd", "quadrupole_coupling_size_MHz": 49.8, "highest_NQR_line_MHz": 14.9}, "Pd2": {"Vzz_1e21_V_per_m2": 1.61, "asymmetry": 0.77, "isotope": "105Pd", "quadrupole_coupling_size_MHz": 25.7, "highest_NQR_line_MHz": 7.07}}}, "structure": {"cell": {"a": 10.216, "b": 2.736, "c": 6.204, "beta": 106.54}, "sites": [["Co", "4i", 0.1592, 0, 0.0309], ["Pd", "4i", 0.1846, 0, 0.6347], ["Pd", "4i", 0.4736, 0, 0.741]], "relaxed_in": "r²SCAN", "starting_structure": "a calculated one from the Alexandria database"}, "ground_state": {"method": "r²SCAN", "program": "our DFT code", "energy_above_hull_meV_per_atom": 30, "magnetic_order": "ferromagnetic"}, "notes_on_the_results": {"notes": ["By Löwdin's projections, Co's d orbitals hold 7.58 electrons, and dxy + dx²−y² − (dxz + dyz)/2 − dz² is +0.03, with z along the axis of Vzz. These counts move charge from anions to cations, so they compare only between sites with like neighbours, and to about 0.03 electron. A positive imbalance makes Vzz more positive, but uneven p orbitals, which aren't counted, often outweigh it.", "The gradient at Pd1 and Pd2 is what is left of large parts that cancel. In our repeats of gradients over 0.3 × 10²¹ V/m² that passed our other checks, our DFT code's and VASP's sizes differed by over a quarter at 3 of 36 sites of Pd and 12 of 55 of Pt.", "At Pd1 and Pd2, a coarser mesh of k-points may change the gradient by up to a quarter, or by 0.04 × 10²¹ V/m² where it is small.", "The remaining notes are on the crystal's structure and ground state.", "The crystal lies 30 meV per atom above another structure of this formula, one from Alexandria in space group I4/mmm."]}, "run_times": {"this_property": ["Our DFT code, r²SCAN single point with electric field gradients, 2 runs (6 atoms, spin-polarised): 2.1 min (2,304 k-points) and 4.2 min (5,400 k-points) on 16 vCPUs (AMD EPYC).", "Our DFT code, r²SCAN single point (6 atoms, 1,280 k-points, spin-polarised): 80 s on 16 vCPUs (AMD EPYC).", "Together these used 2.0 vCPU-hours."]}}